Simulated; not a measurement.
{"formula": "NiPd2Sn4", "space_group": "C2/m", "property": "plasma frequency and Fermi velocity", "method": {"name": "r²SCAN", "program": "The DFT code and BoltzTraP2 26.3.1", "known_error": "In our tests on 28 metals, its plasma frequencies missed the measured ones by 13% in the median and were mostly too high, most of all in the magnets Fe and FeSn, at 1.7 and 2.6 times the measured."}, "notes": ["BoltzTraP2 interpolated the bands from 2082 irreducible k-points. The sums over the Fermi surface are at 300 K, without spin–orbit coupling. The plasma frequency is Drude's, unscreened. All electrons are taken to have one mean free path λ, which isn't calculated. Correlations that make electrons heavier are left out."], "caution": "The crystal's structure or ground state is in some doubt; see the notes after the results.", "structure": {"cell": {"a": 13.024, "b": 3.754, "c": 6.587, "beta": 118.55}, "sites": [["Ni", "2a", 0, 0, 0], ["Pd", "4i", 0.2503, 0, 0.2834], ["Sn", "4i", 0.0963, 0, 0.4458], ["Sn", "4i", 0.3741, 0, 0.0472]], "relaxed_in": "r²SCAN", "starting_structure": "a calculated one from the Alexandria database"}, "values": {"plasma_frequency_eV": 5.5, "rms_fermi_velocity_1e5_m_per_s": 7.66, "resistivity_times_mean_free_path_1e-16_ohm_m2": 13.1, "lowest_plasma_frequency_eV": 4.28, "highest_plasma_frequency_eV": 6.47, "resistivity_times_mean_free_path_along_best_axis_1e-16_ohm_m2": 9.91, "resistivity_times_mean_free_path_along_worst_axis_1e-16_ohm_m2": 20.5}, "ground_state": {"method": "r²SCAN", "program": "dft", "energy_above_hull_meV_per_atom": 55, "magnetic_order": "none"}, "notes_on_the_results": {"notes": ["The plasma frequency is 6.47 eV along b, 5.52 at 12° from c and 4.28 at 12° from the normal to the bc plane, with a root mean square of 5.50. On their own k-mesh, these sums have 0.40 states per eV and atom at the Fermi level.", "The resistivity times λ is 9.91 × 10⁻¹⁶ Ω m² along b, 12.5 at 9° from c and 20.5 at 9° from the normal to the bc plane, with a harmonic mean of 13.1.", "The remaining notes are on the crystal's structure and ground state.", "The crystal's relaxation began in space group P-1 with 7 atoms in the primitive cell, and ended within 0.03 Å of the higher symmetry of space group C2/m.", "Another structure of this formula, one from Alexandria in space group R-3m, lies 21 meV per atom below the crystal."]}, "run_times": {"this_property": ["r²SCAN single point with band energies, 6 runs (7 atoms, 324 k-points): from 13 s (bands at 752 k-points) to 43 s (bands at 1,041 k-points) on 16 vCPUs, summing to 2.7 min.", "BoltzTraP2, band interpolation and Boltzmann transport, 3 runs (7 atoms, 6 bands): from 14 s (282 irreducible k-points) to 19 s (2,082 irreducible k-points) on 4 vCPUs (Intel Xeon), summing to 51 s.", "Together these used 46 vCPU-minutes."]}}